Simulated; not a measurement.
{"series": "interstitial H beside site 153 in a stack of SiO₂ on Si(001) (model 3), and in stacks of the same bonding, by the stack's biaxial strain", "what_changes": "the stack's biaxial strain", "about": "These values are gathered from the members' own records, and the series may have further members that aren't given here. A pair of members is compared in the methods that have both. The methods disagree on it if two put it in opposite orders, each by more than any stated margin, and it's otherwise too close to tell if one is within that margin. Signs are counted likewise. A percentage is null where the mean size is within the margin. Agreement between methods doesn't show that they're right.", "quantities": [{"quantity": "the formation energy of charge +1, in eV, with atoms exchanged with their elements and the Fermi level at the valence edge that each member names", "methods_and_checks": [{"for": ["-1.5%: interstitial H, 4.8 Å into the amorphous SiO₂ from interface 1, squeezed Si(001) under SiO₂ (started beside O153), from the valence edge of Si"], "about": "Plane-wave PAW DFT, with waves that fade out about a cutoff of 510 eV and end at 561, the one k-point (¼, ¼, ¼) and 0.01 eV of Gaussian smearing. The meta-GGA r²SCAN and the screened hybrid HSE06 each relaxed all the atoms, at a fixed lattice. Each cell is a periodic stack of 200 to 350 atoms or so, and a charge's images are corrected for in a model of layered dielectrics. Each charge has the lowest form that a search found near that site with the charge kept at the defect. Where a level lies outside the stack's gap, one of its charges is only metastable, and may lie several eV over a form that gives its carrier to the bands. A layer's band edges are calculated apart, in the same functional on a k-mesh, and lined up by the potential at its inner atoms. They are the bulk material's, and lack a thin layer's confinement, though a monolayer's are those of the lone sheet. A crystal's have r²SCAN's shift from spin–orbit coupling, which nothing else has, and a glass's lie in the tails of its bands. Against 10 measured levels of dangling bonds at Si and SiC under SiO₂, HSE06 was 0.58 eV off on average (28% of the gap). That failed our check, as it did no better between like cases than predicting no change. On Si its +1/0 levels were on average 0.31 eV too low (28%), and its 0/−1 levels 0.13 eV too high (12%). On SiC those of a C adatom over a second-layer C, which may not be the measured centre, were 2.01 eV too high (62%). Against 46 measured levels of main-group defects in bulk crystals, placed in the middle of such stacks' channels, HSE06 gave a value for 43, and was 0.13 eV off on average (7% of the gap). That missed our marks, but beat predicting no change between like cases. Against 24 measured levels of transition metals placed likewise, HSE06 was 0.18 eV off on average (13% of the gap). That passed our check. Against 9 measured levels in insulators, which are less surely assigned, HSE06 gave a value for 7, and was 0.54 eV off on average (8% of the insulator's calculated gap), mostly too low. That missed our marks, but beat predicting no change between like cases. Against 36 measured valence offsets at insulators, HSE06 was 0.73 eV off on average (36% of their size), mostly too low. That missed our marks, but beat predicting no change between like cases. HSE06's isotropic hyperfine couplings were a median of 22% from 9 measured ones. That missed our marks, but beat predicting no change between like cases. On SiO₂ on squeezed Si(001): The disorder of so small a cell leaves a built-in field of about 0.5 V/nm in the film, in HSE06, which shifts its levels with depth."}, {"for": ["0%: interstitial H, 4.8 Å into the amorphous SiO₂ from interface 1, Si(001) under SiO₂ (started beside O153), from the valence edge of Si"], "about": "Plane-wave PAW DFT, with waves that fade out about a cutoff of 510 eV and end at 561, the one k-point (¼, ¼, ¼) and 0.01 eV of Gaussian smearing. The meta-GGA r²SCAN and the screened hybrid HSE06 each relaxed all the atoms, at a fixed lattice. Each cell is a periodic stack of 200 to 350 atoms or so, and a charge's images are corrected for in a model of layered dielectrics. Each charge has the lowest form that a search found near that site with the charge kept at the defect. Where a level lies outside the stack's gap, one of its charges is only metastable, and may lie several eV over a form that gives its carrier to the bands. A layer's band edges are calculated apart, in the same functional on a k-mesh, and lined up by the potential at its inner atoms. They are the bulk material's, and lack a thin layer's confinement, though a monolayer's are those of the lone sheet. A crystal's have r²SCAN's shift from spin–orbit coupling, which nothing else has, and a glass's lie in the tails of its bands. Against 10 measured levels of dangling bonds at Si and SiC under SiO₂, HSE06 was 0.58 eV off on average (28% of the gap). That failed our check, as it did no better between like cases than predicting no change. On Si its +1/0 levels were on average 0.31 eV too low (28%), and its 0/−1 levels 0.13 eV too high (12%). On SiC those of a C adatom over a second-layer C, which may not be the measured centre, were 2.01 eV too high (62%). Against 46 measured levels of main-group defects in bulk crystals, placed in the middle of such stacks' channels, HSE06 gave a value for 43, and was 0.13 eV off on average (7% of the gap). That missed our marks, but beat predicting no change between like cases. Against 24 measured levels of transition metals placed likewise, HSE06 was 0.18 eV off on average (13% of the gap). That passed our check. Against 9 measured levels in insulators, which are less surely assigned, HSE06 gave a value for 7, and was 0.54 eV off on average (8% of the insulator's calculated gap), mostly too low. That missed our marks, but beat predicting no change between like cases. Against 36 measured valence offsets at insulators, HSE06 was 0.73 eV off on average (36% of their size), mostly too low. That missed our marks, but beat predicting no change between like cases. HSE06's isotropic hyperfine couplings were a median of 22% from 9 measured ones. That missed our marks, but beat predicting no change between like cases. On SiO₂ on Si(001) (model 3): The disorder of so small a cell leaves a built-in field of about 0.5 V/nm in the film, in HSE06, which shifts its levels with depth."}, {"for": ["+1.5%: interstitial H, 4.7 Å into the amorphous SiO₂ from interface 1, stretched Si(001) under SiO₂ (started beside O153), from the valence edge of Si"], "about": "Plane-wave PAW DFT, with waves that fade out about a cutoff of 510 eV and end at 561, the one k-point (¼, ¼, ¼) and 0.01 eV of Gaussian smearing. The meta-GGA r²SCAN and the screened hybrid HSE06 each relaxed all the atoms, at a fixed lattice. Each cell is a periodic stack of 200 to 350 atoms or so, and a charge's images are corrected for in a model of layered dielectrics. Each charge has the lowest form that a search found near that site with the charge kept at the defect. Where a level lies outside the stack's gap, one of its charges is only metastable, and may lie several eV over a form that gives its carrier to the bands. A layer's band edges are calculated apart, in the same functional on a k-mesh, and lined up by the potential at its inner atoms. They are the bulk material's, and lack a thin layer's confinement, though a monolayer's are those of the lone sheet. A crystal's have r²SCAN's shift from spin–orbit coupling, which nothing else has, and a glass's lie in the tails of its bands. Against 10 measured levels of dangling bonds at Si and SiC under SiO₂, HSE06 was 0.58 eV off on average (28% of the gap). That failed our check, as it did no better between like cases than predicting no change. On Si its +1/0 levels were on average 0.31 eV too low (28%), and its 0/−1 levels 0.13 eV too high (12%). On SiC those of a C adatom over a second-layer C, which may not be the measured centre, were 2.01 eV too high (62%). Against 46 measured levels of main-group defects in bulk crystals, placed in the middle of such stacks' channels, HSE06 gave a value for 43, and was 0.13 eV off on average (7% of the gap). That missed our marks, but beat predicting no change between like cases. Against 24 measured levels of transition metals placed likewise, HSE06 was 0.18 eV off on average (13% of the gap). That passed our check. Against 9 measured levels in insulators, which are less surely assigned, HSE06 gave a value for 7, and was 0.54 eV off on average (8% of the insulator's calculated gap), mostly too low. That missed our marks, but beat predicting no change between like cases. Against 36 measured valence offsets at insulators, HSE06 was 0.73 eV off on average (36% of their size), mostly too low. That missed our marks, but beat predicting no change between like cases. HSE06's isotropic hyperfine couplings were a median of 22% from 9 measured ones. That missed our marks, but beat predicting no change between like cases. On SiO₂ on stretched Si(001): The disorder of so small a cell leaves a built-in field of about 0.5 V/nm in the film, in HSE06, which shifts its levels with depth."}], "members": [{"member": "-1.5%: interstitial H, 4.8 Å into the amorphous SiO₂ from interface 1, squeezed Si(001) under SiO₂ (started beside O153), from the valence edge of Si", "HSE06": 0.89, "HISS": 0.77, "r²SCAN": 1.22}, {"member": "0%: interstitial H, 4.8 Å into the amorphous SiO₂ from interface 1, Si(001) under SiO₂ (started beside O153), from the valence edge of Si", "HSE06": 0.81, "HISS": 0.68, "r²SCAN": 1.14}, {"member": "+1.5%: interstitial H, 4.7 Å into the amorphous SiO₂ from interface 1, stretched Si(001) under SiO₂ (started beside O153), from the valence edge of Si", "HSE06": 0.91, "HISS": 0.79}]}, {"quantity": "the formation energy of charge −1, in eV, with atoms exchanged with their elements and the Fermi level at the valence edge that each member names", "methods_and_checks": [{"for": ["-1.5%: interstitial H, 5.1 Å into the amorphous SiO₂ from interface 2, squeezed Si(001) under SiO₂ (started beside O153), from the valence edge of Si"], "about": "Plane-wave PAW DFT, with waves that fade out about a cutoff of 510 eV and end at 561, the one k-point (¼, ¼, ¼) and 0.01 eV of Gaussian smearing. The meta-GGA r²SCAN and the screened hybrid HSE06 each relaxed all the atoms, at a fixed lattice. Each cell is a periodic stack of 200 to 350 atoms or so, and a charge's images are corrected for in a model of layered dielectrics. Each charge has the lowest form that a search found near that site with the charge kept at the defect. Where a level lies outside the stack's gap, one of its charges is only metastable, and may lie several eV over a form that gives its carrier to the bands. A layer's band edges are calculated apart, in the same functional on a k-mesh, and lined up by the potential at its inner atoms. They are the bulk material's, and lack a thin layer's confinement, though a monolayer's are those of the lone sheet. A crystal's have r²SCAN's shift from spin–orbit coupling, which nothing else has, and a glass's lie in the tails of its bands. Against 10 measured levels of dangling bonds at Si and SiC under SiO₂, HSE06 was 0.58 eV off on average (28% of the gap). That failed our check, as it did no better between like cases than predicting no change. On Si its +1/0 levels were on average 0.31 eV too low (28%), and its 0/−1 levels 0.13 eV too high (12%). On SiC those of a C adatom over a second-layer C, which may not be the measured centre, were 2.01 eV too high (62%). Against 46 measured levels of main-group defects in bulk crystals, placed in the middle of such stacks' channels, HSE06 gave a value for 43, and was 0.13 eV off on average (7% of the gap). That missed our marks, but beat predicting no change between like cases. Against 24 measured levels of transition metals placed likewise, HSE06 was 0.18 eV off on average (13% of the gap). That passed our check. Against 9 measured levels in insulators, which are less surely assigned, HSE06 gave a value for 7, and was 0.54 eV off on average (8% of the insulator's calculated gap), mostly too low. That missed our marks, but beat predicting no change between like cases. Against 36 measured valence offsets at insulators, HSE06 was 0.73 eV off on average (36% of their size), mostly too low. That missed our marks, but beat predicting no change between like cases. HSE06's isotropic hyperfine couplings were a median of 22% from 9 measured ones. That missed our marks, but beat predicting no change between like cases. On SiO₂ on squeezed Si(001): The disorder of so small a cell leaves a built-in field of about 0.5 V/nm in the film, in HSE06, which shifts its levels with depth."}, {"for": ["0%: interstitial H, 4.5 Å into the amorphous SiO₂ from interface 1, Si(001) under SiO₂ (started beside O153), from the valence edge of Si"], "about": "Plane-wave PAW DFT, with waves that fade out about a cutoff of 510 eV and end at 561, the one k-point (¼, ¼, ¼) and 0.01 eV of Gaussian smearing. The meta-GGA r²SCAN and the screened hybrid HSE06 each relaxed all the atoms, at a fixed lattice. Each cell is a periodic stack of 200 to 350 atoms or so, and a charge's images are corrected for in a model of layered dielectrics. Each charge has the lowest form that a search found near that site with the charge kept at the defect. Where a level lies outside the stack's gap, one of its charges is only metastable, and may lie several eV over a form that gives its carrier to the bands. A layer's band edges are calculated apart, in the same functional on a k-mesh, and lined up by the potential at its inner atoms. They are the bulk material's, and lack a thin layer's confinement, though a monolayer's are those of the lone sheet. A crystal's have r²SCAN's shift from spin–orbit coupling, which nothing else has, and a glass's lie in the tails of its bands. Against 10 measured levels of dangling bonds at Si and SiC under SiO₂, HSE06 was 0.58 eV off on average (28% of the gap). That failed our check, as it did no better between like cases than predicting no change. On Si its +1/0 levels were on average 0.31 eV too low (28%), and its 0/−1 levels 0.13 eV too high (12%). On SiC those of a C adatom over a second-layer C, which may not be the measured centre, were 2.01 eV too high (62%). Against 46 measured levels of main-group defects in bulk crystals, placed in the middle of such stacks' channels, HSE06 gave a value for 43, and was 0.13 eV off on average (7% of the gap). That missed our marks, but beat predicting no change between like cases. Against 24 measured levels of transition metals placed likewise, HSE06 was 0.18 eV off on average (13% of the gap). That passed our check. Against 9 measured levels in insulators, which are less surely assigned, HSE06 gave a value for 7, and was 0.54 eV off on average (8% of the insulator's calculated gap), mostly too low. That missed our marks, but beat predicting no change between like cases. Against 36 measured valence offsets at insulators, HSE06 was 0.73 eV off on average (36% of their size), mostly too low. That missed our marks, but beat predicting no change between like cases. HSE06's isotropic hyperfine couplings were a median of 22% from 9 measured ones. That missed our marks, but beat predicting no change between like cases. On SiO₂ on Si(001) (model 3): The disorder of so small a cell leaves a built-in field of about 0.5 V/nm in the film, in HSE06, which shifts its levels with depth."}, {"for": ["+1.5%: interstitial H, 5.3 Å into the amorphous SiO₂ from interface 2, stretched Si(001) under SiO₂ (started beside O153), from the valence edge of Si"], "about": "Plane-wave PAW DFT, with waves that fade out about a cutoff of 510 eV and end at 561, the one k-point (¼, ¼, ¼) and 0.01 eV of Gaussian smearing. The meta-GGA r²SCAN and the screened hybrid HSE06 each relaxed all the atoms, at a fixed lattice. Each cell is a periodic stack of 200 to 350 atoms or so, and a charge's images are corrected for in a model of layered dielectrics. Each charge has the lowest form that a search found near that site with the charge kept at the defect. Where a level lies outside the stack's gap, one of its charges is only metastable, and may lie several eV over a form that gives its carrier to the bands. A layer's band edges are calculated apart, in the same functional on a k-mesh, and lined up by the potential at its inner atoms. They are the bulk material's, and lack a thin layer's confinement, though a monolayer's are those of the lone sheet. A crystal's have r²SCAN's shift from spin–orbit coupling, which nothing else has, and a glass's lie in the tails of its bands. Against 10 measured levels of dangling bonds at Si and SiC under SiO₂, HSE06 was 0.58 eV off on average (28% of the gap). That failed our check, as it did no better between like cases than predicting no change. On Si its +1/0 levels were on average 0.31 eV too low (28%), and its 0/−1 levels 0.13 eV too high (12%). On SiC those of a C adatom over a second-layer C, which may not be the measured centre, were 2.01 eV too high (62%). Against 46 measured levels of main-group defects in bulk crystals, placed in the middle of such stacks' channels, HSE06 gave a value for 43, and was 0.13 eV off on average (7% of the gap). That missed our marks, but beat predicting no change between like cases. Against 24 measured levels of transition metals placed likewise, HSE06 was 0.18 eV off on average (13% of the gap). That passed our check. Against 9 measured levels in insulators, which are less surely assigned, HSE06 gave a value for 7, and was 0.54 eV off on average (8% of the insulator's calculated gap), mostly too low. That missed our marks, but beat predicting no change between like cases. Against 36 measured valence offsets at insulators, HSE06 was 0.73 eV off on average (36% of their size), mostly too low. That missed our marks, but beat predicting no change between like cases. HSE06's isotropic hyperfine couplings were a median of 22% from 9 measured ones. That missed our marks, but beat predicting no change between like cases. On SiO₂ on stretched Si(001): The disorder of so small a cell leaves a built-in field of about 0.5 V/nm in the film, in HSE06, which shifts its levels with depth."}], "members": [{"member": "-1.5%: interstitial H, 5.1 Å into the amorphous SiO₂ from interface 2, squeezed Si(001) under SiO₂ (started beside O153), from the valence edge of Si", "HSE06": 2.72, "HISS": 2.99, "r²SCAN": 2.36}, {"member": "0%: interstitial H, 4.5 Å into the amorphous SiO₂ from interface 1, Si(001) under SiO₂ (started beside O153), from the valence edge of Si", "HSE06": 2.81, "HISS": 3.15, "r²SCAN": 2.43}, {"member": "+1.5%: interstitial H, 5.3 Å into the amorphous SiO₂ from interface 2, stretched Si(001) under SiO₂ (started beside O153), from the valence edge of Si", "HSE06": 2.51, "HISS": 2.72, "r²SCAN": 2.21}], "agreement": {"margin": 0.05, "all methods": {"on_each_member's_sign": {"agree": 3, "disagree": 0}, "on_each_pair's_order": {"agree": 3, "disagree": 0}}, "HISS against HSE06": {"on_each_member's_sign": {"agree": 3, "disagree": 0}, "on_each_pair's_order": {"agree": 3, "disagree": 0}, "mean_difference": 0.273, "mean_absolute_difference_as_percent_of_the_mean_size": 10.2, "mean_absolute_difference_in_changes_between_members_as_percent_of_their_mean_size": 43.3}, "r²SCAN against HSE06": {"on_each_member's_sign": {"agree": 3, "disagree": 0}, "on_each_pair's_order": {"agree": 3, "disagree": 0}, "mean_difference": -0.347, "mean_absolute_difference_as_percent_of_the_mean_size": 12.9, "mean_absolute_difference_in_changes_between_members_as_percent_of_their_mean_size": 26.7}}}, {"quantity": "the formation energy of charge 0, in eV, with atoms exchanged with their elements", "methods_and_checks": [{"for": ["-1.5%: interstitial H, 5.7 Å into the amorphous SiO₂ from interface 1, squeezed Si(001) under SiO₂ (started beside O153), from the valence edge of Si"], "about": "Plane-wave PAW DFT, with waves that fade out about a cutoff of 510 eV and end at 561, the one k-point (¼, ¼, ¼) and 0.01 eV of Gaussian smearing. The meta-GGA r²SCAN and the screened hybrid HSE06 each relaxed all the atoms, at a fixed lattice. Each cell is a periodic stack of 200 to 350 atoms or so, and a charge's images are corrected for in a model of layered dielectrics. Each charge has the lowest form that a search found near that site with the charge kept at the defect. Where a level lies outside the stack's gap, one of its charges is only metastable, and may lie several eV over a form that gives its carrier to the bands. A layer's band edges are calculated apart, in the same functional on a k-mesh, and lined up by the potential at its inner atoms. They are the bulk material's, and lack a thin layer's confinement, though a monolayer's are those of the lone sheet. A crystal's have r²SCAN's shift from spin–orbit coupling, which nothing else has, and a glass's lie in the tails of its bands. Against 10 measured levels of dangling bonds at Si and SiC under SiO₂, HSE06 was 0.58 eV off on average (28% of the gap). That failed our check, as it did no better between like cases than predicting no change. On Si its +1/0 levels were on average 0.31 eV too low (28%), and its 0/−1 levels 0.13 eV too high (12%). On SiC those of a C adatom over a second-layer C, which may not be the measured centre, were 2.01 eV too high (62%). Against 46 measured levels of main-group defects in bulk crystals, placed in the middle of such stacks' channels, HSE06 gave a value for 43, and was 0.13 eV off on average (7% of the gap). That missed our marks, but beat predicting no change between like cases. Against 24 measured levels of transition metals placed likewise, HSE06 was 0.18 eV off on average (13% of the gap). That passed our check. Against 9 measured levels in insulators, which are less surely assigned, HSE06 gave a value for 7, and was 0.54 eV off on average (8% of the insulator's calculated gap), mostly too low. That missed our marks, but beat predicting no change between like cases. Against 36 measured valence offsets at insulators, HSE06 was 0.73 eV off on average (36% of their size), mostly too low. That missed our marks, but beat predicting no change between like cases. HSE06's isotropic hyperfine couplings were a median of 22% from 9 measured ones. That missed our marks, but beat predicting no change between like cases. On SiO₂ on squeezed Si(001): The disorder of so small a cell leaves a built-in field of about 0.5 V/nm in the film, in HSE06, which shifts its levels with depth."}, {"for": ["0%: interstitial H, 5.6 Å into the amorphous SiO₂ from interface 1, Si(001) under SiO₂ (started beside O153), from the valence edge of Si"], "about": "Plane-wave PAW DFT, with waves that fade out about a cutoff of 510 eV and end at 561, the one k-point (¼, ¼, ¼) and 0.01 eV of Gaussian smearing. The meta-GGA r²SCAN and the screened hybrid HSE06 each relaxed all the atoms, at a fixed lattice. Each cell is a periodic stack of 200 to 350 atoms or so, and a charge's images are corrected for in a model of layered dielectrics. Each charge has the lowest form that a search found near that site with the charge kept at the defect. Where a level lies outside the stack's gap, one of its charges is only metastable, and may lie several eV over a form that gives its carrier to the bands. A layer's band edges are calculated apart, in the same functional on a k-mesh, and lined up by the potential at its inner atoms. They are the bulk material's, and lack a thin layer's confinement, though a monolayer's are those of the lone sheet. A crystal's have r²SCAN's shift from spin–orbit coupling, which nothing else has, and a glass's lie in the tails of its bands. Against 10 measured levels of dangling bonds at Si and SiC under SiO₂, HSE06 was 0.58 eV off on average (28% of the gap). That failed our check, as it did no better between like cases than predicting no change. On Si its +1/0 levels were on average 0.31 eV too low (28%), and its 0/−1 levels 0.13 eV too high (12%). On SiC those of a C adatom over a second-layer C, which may not be the measured centre, were 2.01 eV too high (62%). Against 46 measured levels of main-group defects in bulk crystals, placed in the middle of such stacks' channels, HSE06 gave a value for 43, and was 0.13 eV off on average (7% of the gap). That missed our marks, but beat predicting no change between like cases. Against 24 measured levels of transition metals placed likewise, HSE06 was 0.18 eV off on average (13% of the gap). That passed our check. Against 9 measured levels in insulators, which are less surely assigned, HSE06 gave a value for 7, and was 0.54 eV off on average (8% of the insulator's calculated gap), mostly too low. That missed our marks, but beat predicting no change between like cases. Against 36 measured valence offsets at insulators, HSE06 was 0.73 eV off on average (36% of their size), mostly too low. That missed our marks, but beat predicting no change between like cases. HSE06's isotropic hyperfine couplings were a median of 22% from 9 measured ones. That missed our marks, but beat predicting no change between like cases. On SiO₂ on Si(001) (model 3): The disorder of so small a cell leaves a built-in field of about 0.5 V/nm in the film, in HSE06, which shifts its levels with depth."}, {"for": ["+1.5%: interstitial H, 5.5 Å into the amorphous SiO₂ from interface 1, stretched Si(001) under SiO₂ (started beside O153), from the valence edge of Si"], "about": "Plane-wave PAW DFT, with waves that fade out about a cutoff of 510 eV and end at 561, the one k-point (¼, ¼, ¼) and 0.01 eV of Gaussian smearing. The meta-GGA r²SCAN and the screened hybrid HSE06 each relaxed all the atoms, at a fixed lattice. Each cell is a periodic stack of 200 to 350 atoms or so, and a charge's images are corrected for in a model of layered dielectrics. Each charge has the lowest form that a search found near that site with the charge kept at the defect. Where a level lies outside the stack's gap, one of its charges is only metastable, and may lie several eV over a form that gives its carrier to the bands. A layer's band edges are calculated apart, in the same functional on a k-mesh, and lined up by the potential at its inner atoms. They are the bulk material's, and lack a thin layer's confinement, though a monolayer's are those of the lone sheet. A crystal's have r²SCAN's shift from spin–orbit coupling, which nothing else has, and a glass's lie in the tails of its bands. Against 10 measured levels of dangling bonds at Si and SiC under SiO₂, HSE06 was 0.58 eV off on average (28% of the gap). That failed our check, as it did no better between like cases than predicting no change. On Si its +1/0 levels were on average 0.31 eV too low (28%), and its 0/−1 levels 0.13 eV too high (12%). On SiC those of a C adatom over a second-layer C, which may not be the measured centre, were 2.01 eV too high (62%). Against 46 measured levels of main-group defects in bulk crystals, placed in the middle of such stacks' channels, HSE06 gave a value for 43, and was 0.13 eV off on average (7% of the gap). That missed our marks, but beat predicting no change between like cases. Against 24 measured levels of transition metals placed likewise, HSE06 was 0.18 eV off on average (13% of the gap). That passed our check. Against 9 measured levels in insulators, which are less surely assigned, HSE06 gave a value for 7, and was 0.54 eV off on average (8% of the insulator's calculated gap), mostly too low. That missed our marks, but beat predicting no change between like cases. Against 36 measured valence offsets at insulators, HSE06 was 0.73 eV off on average (36% of their size), mostly too low. That missed our marks, but beat predicting no change between like cases. HSE06's isotropic hyperfine couplings were a median of 22% from 9 measured ones. That missed our marks, but beat predicting no change between like cases. On SiO₂ on stretched Si(001): The disorder of so small a cell leaves a built-in field of about 0.5 V/nm in the film, in HSE06, which shifts its levels with depth."}], "members": [{"member": "-1.5%: interstitial H, 5.7 Å into the amorphous SiO₂ from interface 1, squeezed Si(001) under SiO₂ (started beside O153), from the valence edge of Si", "r²SCAN": 2.39}, {"member": "0%: interstitial H, 5.6 Å into the amorphous SiO₂ from interface 1, Si(001) under SiO₂ (started beside O153), from the valence edge of Si"}, {"member": "+1.5%: interstitial H, 5.5 Å into the amorphous SiO₂ from interface 1, stretched Si(001) under SiO₂ (started beside O153), from the valence edge of Si", "r²SCAN": 2.37}]}, {"quantity": "the level +1/0, in eV over the valence edge that each member names", "methods_and_checks": [{"for": ["-1.5%: interstitial H, in charge +1, 4.8 Å into the amorphous SiO₂ from interface 1, squeezed Si(001) under SiO₂; in charge 0, 5.7 Å into the amorphous SiO₂ from interface 1, squeezed Si(001) under SiO₂ (started beside O153), from the valence edge of Si"], "about": "Plane-wave PAW DFT, with waves that fade out about a cutoff of 510 eV and end at 561, the one k-point (¼, ¼, ¼) and 0.01 eV of Gaussian smearing. The meta-GGA r²SCAN and the screened hybrid HSE06 each relaxed all the atoms, at a fixed lattice. Each cell is a periodic stack of 200 to 350 atoms or so, and a charge's images are corrected for in a model of layered dielectrics. Each charge has the lowest form that a search found near that site with the charge kept at the defect. Where a level lies outside the stack's gap, one of its charges is only metastable, and may lie several eV over a form that gives its carrier to the bands. A layer's band edges are calculated apart, in the same functional on a k-mesh, and lined up by the potential at its inner atoms. They are the bulk material's, and lack a thin layer's confinement, though a monolayer's are those of the lone sheet. A crystal's have r²SCAN's shift from spin–orbit coupling, which nothing else has, and a glass's lie in the tails of its bands. Against 10 measured levels of dangling bonds at Si and SiC under SiO₂, HSE06 was 0.58 eV off on average (28% of the gap). That failed our check, as it did no better between like cases than predicting no change. On Si its +1/0 levels were on average 0.31 eV too low (28%), and its 0/−1 levels 0.13 eV too high (12%). On SiC those of a C adatom over a second-layer C, which may not be the measured centre, were 2.01 eV too high (62%). Against 46 measured levels of main-group defects in bulk crystals, placed in the middle of such stacks' channels, HSE06 gave a value for 43, and was 0.13 eV off on average (7% of the gap). That missed our marks, but beat predicting no change between like cases. Against 24 measured levels of transition metals placed likewise, HSE06 was 0.18 eV off on average (13% of the gap). That passed our check. Against 9 measured levels in insulators, which are less surely assigned, HSE06 gave a value for 7, and was 0.54 eV off on average (8% of the insulator's calculated gap), mostly too low. That missed our marks, but beat predicting no change between like cases. Against 36 measured valence offsets at insulators, HSE06 was 0.73 eV off on average (36% of their size), mostly too low. That missed our marks, but beat predicting no change between like cases. HSE06's isotropic hyperfine couplings were a median of 22% from 9 measured ones. That missed our marks, but beat predicting no change between like cases. On SiO₂ on squeezed Si(001): The disorder of so small a cell leaves a built-in field of about 0.5 V/nm in the film, in HSE06, which shifts its levels with depth."}, {"for": ["0%: interstitial H, in charge +1, 4.8 Å into the amorphous SiO₂ from interface 1, Si(001) under SiO₂; in charge 0, 5.6 Å into the amorphous SiO₂ from interface 1, Si(001) under SiO₂ (started beside O153), from the valence edge of Si"], "about": "Plane-wave PAW DFT, with waves that fade out about a cutoff of 510 eV and end at 561, the one k-point (¼, ¼, ¼) and 0.01 eV of Gaussian smearing. The meta-GGA r²SCAN and the screened hybrid HSE06 each relaxed all the atoms, at a fixed lattice. Each cell is a periodic stack of 200 to 350 atoms or so, and a charge's images are corrected for in a model of layered dielectrics. Each charge has the lowest form that a search found near that site with the charge kept at the defect. Where a level lies outside the stack's gap, one of its charges is only metastable, and may lie several eV over a form that gives its carrier to the bands. A layer's band edges are calculated apart, in the same functional on a k-mesh, and lined up by the potential at its inner atoms. They are the bulk material's, and lack a thin layer's confinement, though a monolayer's are those of the lone sheet. A crystal's have r²SCAN's shift from spin–orbit coupling, which nothing else has, and a glass's lie in the tails of its bands. Against 10 measured levels of dangling bonds at Si and SiC under SiO₂, HSE06 was 0.58 eV off on average (28% of the gap). That failed our check, as it did no better between like cases than predicting no change. On Si its +1/0 levels were on average 0.31 eV too low (28%), and its 0/−1 levels 0.13 eV too high (12%). On SiC those of a C adatom over a second-layer C, which may not be the measured centre, were 2.01 eV too high (62%). Against 46 measured levels of main-group defects in bulk crystals, placed in the middle of such stacks' channels, HSE06 gave a value for 43, and was 0.13 eV off on average (7% of the gap). That missed our marks, but beat predicting no change between like cases. Against 24 measured levels of transition metals placed likewise, HSE06 was 0.18 eV off on average (13% of the gap). That passed our check. Against 9 measured levels in insulators, which are less surely assigned, HSE06 gave a value for 7, and was 0.54 eV off on average (8% of the insulator's calculated gap), mostly too low. That missed our marks, but beat predicting no change between like cases. Against 36 measured valence offsets at insulators, HSE06 was 0.73 eV off on average (36% of their size), mostly too low. That missed our marks, but beat predicting no change between like cases. HSE06's isotropic hyperfine couplings were a median of 22% from 9 measured ones. That missed our marks, but beat predicting no change between like cases. On SiO₂ on Si(001) (model 3): The disorder of so small a cell leaves a built-in field of about 0.5 V/nm in the film, in HSE06, which shifts its levels with depth."}, {"for": ["+1.5%: interstitial H, in charge +1, 4.7 Å into the amorphous SiO₂ from interface 1, stretched Si(001) under SiO₂; in charge 0, 5.5 Å into the amorphous SiO₂ from interface 1, stretched Si(001) under SiO₂ (started beside O153), from the valence edge of Si"], "about": "Plane-wave PAW DFT, with waves that fade out about a cutoff of 510 eV and end at 561, the one k-point (¼, ¼, ¼) and 0.01 eV of Gaussian smearing. The meta-GGA r²SCAN and the screened hybrid HSE06 each relaxed all the atoms, at a fixed lattice. Each cell is a periodic stack of 200 to 350 atoms or so, and a charge's images are corrected for in a model of layered dielectrics. Each charge has the lowest form that a search found near that site with the charge kept at the defect. Where a level lies outside the stack's gap, one of its charges is only metastable, and may lie several eV over a form that gives its carrier to the bands. A layer's band edges are calculated apart, in the same functional on a k-mesh, and lined up by the potential at its inner atoms. They are the bulk material's, and lack a thin layer's confinement, though a monolayer's are those of the lone sheet. A crystal's have r²SCAN's shift from spin–orbit coupling, which nothing else has, and a glass's lie in the tails of its bands. Against 10 measured levels of dangling bonds at Si and SiC under SiO₂, HSE06 was 0.58 eV off on average (28% of the gap). That failed our check, as it did no better between like cases than predicting no change. On Si its +1/0 levels were on average 0.31 eV too low (28%), and its 0/−1 levels 0.13 eV too high (12%). On SiC those of a C adatom over a second-layer C, which may not be the measured centre, were 2.01 eV too high (62%). Against 46 measured levels of main-group defects in bulk crystals, placed in the middle of such stacks' channels, HSE06 gave a value for 43, and was 0.13 eV off on average (7% of the gap). That missed our marks, but beat predicting no change between like cases. Against 24 measured levels of transition metals placed likewise, HSE06 was 0.18 eV off on average (13% of the gap). That passed our check. Against 9 measured levels in insulators, which are less surely assigned, HSE06 gave a value for 7, and was 0.54 eV off on average (8% of the insulator's calculated gap), mostly too low. That missed our marks, but beat predicting no change between like cases. Against 36 measured valence offsets at insulators, HSE06 was 0.73 eV off on average (36% of their size), mostly too low. That missed our marks, but beat predicting no change between like cases. HSE06's isotropic hyperfine couplings were a median of 22% from 9 measured ones. That missed our marks, but beat predicting no change between like cases. On SiO₂ on stretched Si(001): The disorder of so small a cell leaves a built-in field of about 0.5 V/nm in the film, in HSE06, which shifts its levels with depth."}], "members": [{"member": "-1.5%: interstitial H, in charge +1, 4.8 Å into the amorphous SiO₂ from interface 1, squeezed Si(001) under SiO₂; in charge 0, 5.7 Å into the amorphous SiO₂ from interface 1, squeezed Si(001) under SiO₂ (started beside O153), from the valence edge of Si", "note": "In HSE06 these two charges are never the lowest together.", "HSE06": 1.58, "HISS": 1.67, "TASK": 1.16, "r²SCAN": 1.17}, {"member": "0%: interstitial H, in charge +1, 4.8 Å into the amorphous SiO₂ from interface 1, Si(001) under SiO₂; in charge 0, 5.6 Å into the amorphous SiO₂ from interface 1, Si(001) under SiO₂ (started beside O153), from the valence edge of Si", "note": "In HSE06 these two charges are never the lowest together. "}, {"member": "+1.5%: interstitial H, in charge +1, 4.7 Å into the amorphous SiO₂ from interface 1, stretched Si(001) under SiO₂; in charge 0, 5.5 Å into the amorphous SiO₂ from interface 1, stretched Si(001) under SiO₂ (started beside O153), from the valence edge of Si", "note": "In HSE06 these two charges are never the lowest together.", "HSE06": 1.55, "HISS": 1.65, "TASK": 1.11, "r²SCAN": 1.13}]}, {"quantity": "the level +1/−1, in eV over the valence edge that each member names", "methods_and_checks": [{"for": ["-1.5%: interstitial H, in charge +1, 4.8 Å into the amorphous SiO₂ from interface 1, squeezed Si(001) under SiO₂; in charge −1, 5.1 Å into the amorphous SiO₂ from interface 2, squeezed Si(001) under SiO₂ (started beside O153), from the valence edge of Si"], "about": "Plane-wave PAW DFT, with waves that fade out about a cutoff of 510 eV and end at 561, the one k-point (¼, ¼, ¼) and 0.01 eV of Gaussian smearing. The meta-GGA r²SCAN and the screened hybrid HSE06 each relaxed all the atoms, at a fixed lattice. Each cell is a periodic stack of 200 to 350 atoms or so, and a charge's images are corrected for in a model of layered dielectrics. Each charge has the lowest form that a search found near that site with the charge kept at the defect. Where a level lies outside the stack's gap, one of its charges is only metastable, and may lie several eV over a form that gives its carrier to the bands. A layer's band edges are calculated apart, in the same functional on a k-mesh, and lined up by the potential at its inner atoms. They are the bulk material's, and lack a thin layer's confinement, though a monolayer's are those of the lone sheet. A crystal's have r²SCAN's shift from spin–orbit coupling, which nothing else has, and a glass's lie in the tails of its bands. Against 10 measured levels of dangling bonds at Si and SiC under SiO₂, HSE06 was 0.58 eV off on average (28% of the gap). That failed our check, as it did no better between like cases than predicting no change. On Si its +1/0 levels were on average 0.31 eV too low (28%), and its 0/−1 levels 0.13 eV too high (12%). On SiC those of a C adatom over a second-layer C, which may not be the measured centre, were 2.01 eV too high (62%). Against 46 measured levels of main-group defects in bulk crystals, placed in the middle of such stacks' channels, HSE06 gave a value for 43, and was 0.13 eV off on average (7% of the gap). That missed our marks, but beat predicting no change between like cases. Against 24 measured levels of transition metals placed likewise, HSE06 was 0.18 eV off on average (13% of the gap). That passed our check. Against 9 measured levels in insulators, which are less surely assigned, HSE06 gave a value for 7, and was 0.54 eV off on average (8% of the insulator's calculated gap), mostly too low. That missed our marks, but beat predicting no change between like cases. Against 36 measured valence offsets at insulators, HSE06 was 0.73 eV off on average (36% of their size), mostly too low. That missed our marks, but beat predicting no change between like cases. HSE06's isotropic hyperfine couplings were a median of 22% from 9 measured ones. That missed our marks, but beat predicting no change between like cases. On SiO₂ on squeezed Si(001): The disorder of so small a cell leaves a built-in field of about 0.5 V/nm in the film, in HSE06, which shifts its levels with depth."}, {"for": ["0%: interstitial H, in charge +1, 4.8 Å into the amorphous SiO₂ from interface 1, Si(001) under SiO₂; in charge −1, 4.5 Å into the amorphous SiO₂ from interface 1, Si(001) under SiO₂ (started beside O153), from the valence edge of Si"], "about": "Plane-wave PAW DFT, with waves that fade out about a cutoff of 510 eV and end at 561, the one k-point (¼, ¼, ¼) and 0.01 eV of Gaussian smearing. The meta-GGA r²SCAN and the screened hybrid HSE06 each relaxed all the atoms, at a fixed lattice. Each cell is a periodic stack of 200 to 350 atoms or so, and a charge's images are corrected for in a model of layered dielectrics. Each charge has the lowest form that a search found near that site with the charge kept at the defect. Where a level lies outside the stack's gap, one of its charges is only metastable, and may lie several eV over a form that gives its carrier to the bands. A layer's band edges are calculated apart, in the same functional on a k-mesh, and lined up by the potential at its inner atoms. They are the bulk material's, and lack a thin layer's confinement, though a monolayer's are those of the lone sheet. A crystal's have r²SCAN's shift from spin–orbit coupling, which nothing else has, and a glass's lie in the tails of its bands. Against 10 measured levels of dangling bonds at Si and SiC under SiO₂, HSE06 was 0.58 eV off on average (28% of the gap). That failed our check, as it did no better between like cases than predicting no change. On Si its +1/0 levels were on average 0.31 eV too low (28%), and its 0/−1 levels 0.13 eV too high (12%). On SiC those of a C adatom over a second-layer C, which may not be the measured centre, were 2.01 eV too high (62%). Against 46 measured levels of main-group defects in bulk crystals, placed in the middle of such stacks' channels, HSE06 gave a value for 43, and was 0.13 eV off on average (7% of the gap). That missed our marks, but beat predicting no change between like cases. Against 24 measured levels of transition metals placed likewise, HSE06 was 0.18 eV off on average (13% of the gap). That passed our check. Against 9 measured levels in insulators, which are less surely assigned, HSE06 gave a value for 7, and was 0.54 eV off on average (8% of the insulator's calculated gap), mostly too low. That missed our marks, but beat predicting no change between like cases. Against 36 measured valence offsets at insulators, HSE06 was 0.73 eV off on average (36% of their size), mostly too low. That missed our marks, but beat predicting no change between like cases. HSE06's isotropic hyperfine couplings were a median of 22% from 9 measured ones. That missed our marks, but beat predicting no change between like cases. On SiO₂ on Si(001) (model 3): The disorder of so small a cell leaves a built-in field of about 0.5 V/nm in the film, in HSE06, which shifts its levels with depth."}, {"for": ["+1.5%: interstitial H, in charge +1, 4.7 Å into the amorphous SiO₂ from interface 1, stretched Si(001) under SiO₂; in charge −1, 5.3 Å into the amorphous SiO₂ from interface 2, stretched Si(001) under SiO₂ (started beside O153), from the valence edge of Si"], "about": "Plane-wave PAW DFT, with waves that fade out about a cutoff of 510 eV and end at 561, the one k-point (¼, ¼, ¼) and 0.01 eV of Gaussian smearing. The meta-GGA r²SCAN and the screened hybrid HSE06 each relaxed all the atoms, at a fixed lattice. Each cell is a periodic stack of 200 to 350 atoms or so, and a charge's images are corrected for in a model of layered dielectrics. Each charge has the lowest form that a search found near that site with the charge kept at the defect. Where a level lies outside the stack's gap, one of its charges is only metastable, and may lie several eV over a form that gives its carrier to the bands. A layer's band edges are calculated apart, in the same functional on a k-mesh, and lined up by the potential at its inner atoms. They are the bulk material's, and lack a thin layer's confinement, though a monolayer's are those of the lone sheet. A crystal's have r²SCAN's shift from spin–orbit coupling, which nothing else has, and a glass's lie in the tails of its bands. Against 10 measured levels of dangling bonds at Si and SiC under SiO₂, HSE06 was 0.58 eV off on average (28% of the gap). That failed our check, as it did no better between like cases than predicting no change. On Si its +1/0 levels were on average 0.31 eV too low (28%), and its 0/−1 levels 0.13 eV too high (12%). On SiC those of a C adatom over a second-layer C, which may not be the measured centre, were 2.01 eV too high (62%). Against 46 measured levels of main-group defects in bulk crystals, placed in the middle of such stacks' channels, HSE06 gave a value for 43, and was 0.13 eV off on average (7% of the gap). That missed our marks, but beat predicting no change between like cases. Against 24 measured levels of transition metals placed likewise, HSE06 was 0.18 eV off on average (13% of the gap). That passed our check. Against 9 measured levels in insulators, which are less surely assigned, HSE06 gave a value for 7, and was 0.54 eV off on average (8% of the insulator's calculated gap), mostly too low. That missed our marks, but beat predicting no change between like cases. Against 36 measured valence offsets at insulators, HSE06 was 0.73 eV off on average (36% of their size), mostly too low. That missed our marks, but beat predicting no change between like cases. HSE06's isotropic hyperfine couplings were a median of 22% from 9 measured ones. That missed our marks, but beat predicting no change between like cases. On SiO₂ on stretched Si(001): The disorder of so small a cell leaves a built-in field of about 0.5 V/nm in the film, in HSE06, which shifts its levels with depth."}], "members": [{"member": "-1.5%: interstitial H, in charge +1, 4.8 Å into the amorphous SiO₂ from interface 1, squeezed Si(001) under SiO₂; in charge −1, 5.1 Å into the amorphous SiO₂ from interface 2, squeezed Si(001) under SiO₂ (started beside O153), from the valence edge of Si", "HSE06": 0.91, "HISS": 1.11, "TASK": 0.53, "r²SCAN": 0.57}, {"member": "0%: interstitial H, in charge +1, 4.8 Å into the amorphous SiO₂ from interface 1, Si(001) under SiO₂; in charge −1, 4.5 Å into the amorphous SiO₂ from interface 1, Si(001) under SiO₂ (started beside O153), from the valence edge of Si", "HSE06": 1.0, "HISS": 1.23, "TASK": 0.5, "r²SCAN": 0.64}, {"member": "+1.5%: interstitial H, in charge +1, 4.7 Å into the amorphous SiO₂ from interface 1, stretched Si(001) under SiO₂; in charge −1, 5.3 Å into the amorphous SiO₂ from interface 2, stretched Si(001) under SiO₂ (started beside O153), from the valence edge of Si", "HSE06": 0.8, "HISS": 0.96, "TASK": 0.47, "r²SCAN": 0.48}], "agreement": {"margin": 0.05, "HISS against HSE06": {"on_each_member's_sign": {"agree": 3, "disagree": 0}, "on_each_pair's_order": {"agree": 3, "disagree": 0}, "mean_difference": 0.197, "mean_absolute_difference_as_percent_of_the_mean_size": 21.8, "mean_absolute_difference_in_changes_between_members_as_percent_of_their_mean_size": 35.0}, "TASK against HSE06": {"on_each_member's_sign": {"agree": 3, "disagree": 0}, "on_each_pair's_order": {"agree": 1, "disagree": 0, "too_close_to_tell": 2}, "mean_difference": -0.403, "mean_absolute_difference_as_percent_of_the_mean_size": 44.6, "mean_absolute_difference_in_changes_between_members_as_percent_of_their_mean_size": 85.0}, "r²SCAN against HSE06": {"on_each_member's_sign": {"agree": 3, "disagree": 0}, "on_each_pair's_order": {"agree": 3, "disagree": 0}, "mean_absolute_difference_as_percent_of_the_mean_size": 37.6, "mean_absolute_difference_in_changes_between_members_as_percent_of_their_mean_size": 20.0}}}, {"quantity": "the level 0/−1, in eV over the valence edge that each member names", "methods_and_checks": [{"for": ["-1.5%: interstitial H, in charge 0, 5.7 Å into the amorphous SiO₂ from interface 1, squeezed Si(001) under SiO₂; in charge −1, 5.1 Å into the amorphous SiO₂ from interface 2, squeezed Si(001) under SiO₂ (started beside O153), from the valence edge of Si"], "about": "Plane-wave PAW DFT, with waves that fade out about a cutoff of 510 eV and end at 561, the one k-point (¼, ¼, ¼) and 0.01 eV of Gaussian smearing. The meta-GGA r²SCAN and the screened hybrid HSE06 each relaxed all the atoms, at a fixed lattice. Each cell is a periodic stack of 200 to 350 atoms or so, and a charge's images are corrected for in a model of layered dielectrics. Each charge has the lowest form that a search found near that site with the charge kept at the defect. Where a level lies outside the stack's gap, one of its charges is only metastable, and may lie several eV over a form that gives its carrier to the bands. A layer's band edges are calculated apart, in the same functional on a k-mesh, and lined up by the potential at its inner atoms. They are the bulk material's, and lack a thin layer's confinement, though a monolayer's are those of the lone sheet. A crystal's have r²SCAN's shift from spin–orbit coupling, which nothing else has, and a glass's lie in the tails of its bands. Against 10 measured levels of dangling bonds at Si and SiC under SiO₂, HSE06 was 0.58 eV off on average (28% of the gap). That failed our check, as it did no better between like cases than predicting no change. On Si its +1/0 levels were on average 0.31 eV too low (28%), and its 0/−1 levels 0.13 eV too high (12%). On SiC those of a C adatom over a second-layer C, which may not be the measured centre, were 2.01 eV too high (62%). Against 46 measured levels of main-group defects in bulk crystals, placed in the middle of such stacks' channels, HSE06 gave a value for 43, and was 0.13 eV off on average (7% of the gap). That missed our marks, but beat predicting no change between like cases. Against 24 measured levels of transition metals placed likewise, HSE06 was 0.18 eV off on average (13% of the gap). That passed our check. Against 9 measured levels in insulators, which are less surely assigned, HSE06 gave a value for 7, and was 0.54 eV off on average (8% of the insulator's calculated gap), mostly too low. That missed our marks, but beat predicting no change between like cases. Against 36 measured valence offsets at insulators, HSE06 was 0.73 eV off on average (36% of their size), mostly too low. That missed our marks, but beat predicting no change between like cases. HSE06's isotropic hyperfine couplings were a median of 22% from 9 measured ones. That missed our marks, but beat predicting no change between like cases. On SiO₂ on squeezed Si(001): The disorder of so small a cell leaves a built-in field of about 0.5 V/nm in the film, in HSE06, which shifts its levels with depth."}, {"for": ["0%: interstitial H, in charge 0, 5.6 Å into the amorphous SiO₂ from interface 1, Si(001) under SiO₂; in charge −1, 4.5 Å into the amorphous SiO₂ from interface 1, Si(001) under SiO₂ (started beside O153), from the valence edge of Si"], "about": "Plane-wave PAW DFT, with waves that fade out about a cutoff of 510 eV and end at 561, the one k-point (¼, ¼, ¼) and 0.01 eV of Gaussian smearing. The meta-GGA r²SCAN and the screened hybrid HSE06 each relaxed all the atoms, at a fixed lattice. Each cell is a periodic stack of 200 to 350 atoms or so, and a charge's images are corrected for in a model of layered dielectrics. Each charge has the lowest form that a search found near that site with the charge kept at the defect. Where a level lies outside the stack's gap, one of its charges is only metastable, and may lie several eV over a form that gives its carrier to the bands. A layer's band edges are calculated apart, in the same functional on a k-mesh, and lined up by the potential at its inner atoms. They are the bulk material's, and lack a thin layer's confinement, though a monolayer's are those of the lone sheet. A crystal's have r²SCAN's shift from spin–orbit coupling, which nothing else has, and a glass's lie in the tails of its bands. Against 10 measured levels of dangling bonds at Si and SiC under SiO₂, HSE06 was 0.58 eV off on average (28% of the gap). That failed our check, as it did no better between like cases than predicting no change. On Si its +1/0 levels were on average 0.31 eV too low (28%), and its 0/−1 levels 0.13 eV too high (12%). On SiC those of a C adatom over a second-layer C, which may not be the measured centre, were 2.01 eV too high (62%). Against 46 measured levels of main-group defects in bulk crystals, placed in the middle of such stacks' channels, HSE06 gave a value for 43, and was 0.13 eV off on average (7% of the gap). That missed our marks, but beat predicting no change between like cases. Against 24 measured levels of transition metals placed likewise, HSE06 was 0.18 eV off on average (13% of the gap). That passed our check. Against 9 measured levels in insulators, which are less surely assigned, HSE06 gave a value for 7, and was 0.54 eV off on average (8% of the insulator's calculated gap), mostly too low. That missed our marks, but beat predicting no change between like cases. Against 36 measured valence offsets at insulators, HSE06 was 0.73 eV off on average (36% of their size), mostly too low. That missed our marks, but beat predicting no change between like cases. HSE06's isotropic hyperfine couplings were a median of 22% from 9 measured ones. That missed our marks, but beat predicting no change between like cases. On SiO₂ on Si(001) (model 3): The disorder of so small a cell leaves a built-in field of about 0.5 V/nm in the film, in HSE06, which shifts its levels with depth."}, {"for": ["+1.5%: interstitial H, in charge 0, 5.5 Å into the amorphous SiO₂ from interface 1, stretched Si(001) under SiO₂; in charge −1, 5.3 Å into the amorphous SiO₂ from interface 2, stretched Si(001) under SiO₂ (started beside O153), from the valence edge of Si"], "about": "Plane-wave PAW DFT, with waves that fade out about a cutoff of 510 eV and end at 561, the one k-point (¼, ¼, ¼) and 0.01 eV of Gaussian smearing. The meta-GGA r²SCAN and the screened hybrid HSE06 each relaxed all the atoms, at a fixed lattice. Each cell is a periodic stack of 200 to 350 atoms or so, and a charge's images are corrected for in a model of layered dielectrics. Each charge has the lowest form that a search found near that site with the charge kept at the defect. Where a level lies outside the stack's gap, one of its charges is only metastable, and may lie several eV over a form that gives its carrier to the bands. A layer's band edges are calculated apart, in the same functional on a k-mesh, and lined up by the potential at its inner atoms. They are the bulk material's, and lack a thin layer's confinement, though a monolayer's are those of the lone sheet. A crystal's have r²SCAN's shift from spin–orbit coupling, which nothing else has, and a glass's lie in the tails of its bands. Against 10 measured levels of dangling bonds at Si and SiC under SiO₂, HSE06 was 0.58 eV off on average (28% of the gap). That failed our check, as it did no better between like cases than predicting no change. On Si its +1/0 levels were on average 0.31 eV too low (28%), and its 0/−1 levels 0.13 eV too high (12%). On SiC those of a C adatom over a second-layer C, which may not be the measured centre, were 2.01 eV too high (62%). Against 46 measured levels of main-group defects in bulk crystals, placed in the middle of such stacks' channels, HSE06 gave a value for 43, and was 0.13 eV off on average (7% of the gap). That missed our marks, but beat predicting no change between like cases. Against 24 measured levels of transition metals placed likewise, HSE06 was 0.18 eV off on average (13% of the gap). That passed our check. Against 9 measured levels in insulators, which are less surely assigned, HSE06 gave a value for 7, and was 0.54 eV off on average (8% of the insulator's calculated gap), mostly too low. That missed our marks, but beat predicting no change between like cases. Against 36 measured valence offsets at insulators, HSE06 was 0.73 eV off on average (36% of their size), mostly too low. That missed our marks, but beat predicting no change between like cases. HSE06's isotropic hyperfine couplings were a median of 22% from 9 measured ones. That missed our marks, but beat predicting no change between like cases. On SiO₂ on stretched Si(001): The disorder of so small a cell leaves a built-in field of about 0.5 V/nm in the film, in HSE06, which shifts its levels with depth."}], "members": [{"member": "-1.5%: interstitial H, in charge 0, 5.7 Å into the amorphous SiO₂ from interface 1, squeezed Si(001) under SiO₂; in charge −1, 5.1 Å into the amorphous SiO₂ from interface 2, squeezed Si(001) under SiO₂ (started beside O153), from the valence edge of Si", "note": "In HSE06 these two charges are never the lowest together.", "HSE06": 0.25, "HISS": 0.56, "TASK": -0.1, "r²SCAN": -0.02}, {"member": "0%: interstitial H, in charge 0, 5.6 Å into the amorphous SiO₂ from interface 1, Si(001) under SiO₂; in charge −1, 4.5 Å into the amorphous SiO₂ from interface 1, Si(001) under SiO₂ (started beside O153), from the valence edge of Si", "note": "In HSE06 these two charges are never the lowest together. ", "r²SCAN": 0.05}, {"member": "+1.5%: interstitial H, in charge 0, 5.5 Å into the amorphous SiO₂ from interface 1, stretched Si(001) under SiO₂; in charge −1, 5.3 Å into the amorphous SiO₂ from interface 2, stretched Si(001) under SiO₂ (started beside O153), from the valence edge of Si", "note": "In HSE06 these two charges are never the lowest together.", "HSE06": 0.04, "HISS": 0.28, "TASK": -0.16, "r²SCAN": -0.16}]}]}